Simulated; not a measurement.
{"formula": "NbPd4Al5", "space_group": "P4/mmm", "property": "electric field gradients and quadrupole couplings", "method": {"name": "r²SCAN", "program": "our DFT code", "known_error": "In our tests on 74 crystals, 83 quadrupole couplings of various elements lay typically 10% from the measured ones, and within 25% four times in five, though small ones can be far off."}, "notes": ["The gradients are for atoms at rest. Vzz is the tensor's principal value of largest size. A coupling is the size of eQVzz/h, for the isotope's tabulated quadrupole moment Q (Stone, IAEA, INDC(NDS)-0833, 2021). A site's number counts its element's sites in the structure's order."], "caution": "Some of these results are doubtful; see the notes after them.", "values": {"sites": {"Nb": {"Vzz_1e21_V_per_m2": 5.63, "asymmetry": 0.0, "isotope": "93Nb", "quadrupole_coupling_size_MHz": 43.6, "highest_NQR_line_MHz": 7.27}, "Pd1": {"Vzz_1e21_V_per_m2": 2.3, "asymmetry": 0.0, "isotope": "105Pd", "quadrupole_coupling_size_MHz": 36.7, "highest_NQR_line_MHz": 11.0}, "Pd2": {"Vzz_1e21_V_per_m2": 1.74, "asymmetry": 0.0, "isotope": "105Pd", "quadrupole_coupling_size_MHz": 27.8, "highest_NQR_line_MHz": 8.35}, "Al1": {"Vzz_1e21_V_per_m2": 0.0}, "Al2": {"Vzz_1e21_V_per_m2": -0.83, "asymmetry": 0.0, "Vzz_axis": "along c", "isotope": "27Al", "quadrupole_coupling_size_MHz": 2.94, "highest_NQR_line_MHz": 0.881}, "Al3": {"Vzz_1e21_V_per_m2": -0.05, "asymmetry": 0.0, "Vzz_axis": "along c", "isotope": "27Al", "quadrupole_coupling_size_MHz": 0.18, "highest_NQR_line_MHz": 0.054}}}, "structure": {"cell": {"a": 2.998, "c": 16.336}, "sites": [["Nb", "1a", 0, 0, 0], ["Pd", "2g", 0, 0, 0.2119], ["Pd", "2g", 0, 0, 0.4043], ["Al", "1d", 0.5, 0.5, 0.5], ["Al", "2h", 0.5, 0.5, 0.1181], ["Al", "2h", 0.5, 0.5, 0.3081]], "relaxed_in": "r²SCAN", "starting_structure": "a calculated one from the Alexandria database"}, "ground_state": {"method": "r²SCAN", "program": "our DFT code", "energy_above_hull_meV_per_atom": 55, "magnetic_order": "none"}, "notes_on_the_results": {"notes": ["At Al3, a coarser mesh of k-points changes the gradient by 26%.", "By Löwdin's projections, Al2's p orbital along the axis of Vzz holds 0.79 electrons, and the two across it 0.74 each on average; Al3's p orbital along the axis of Vzz holds 0.77 electrons, and the two across it 0.76 each on average. These counts move charge from anions to cations, so they compare only between sites with like neighbours, and to about 0.03 electron. In our tests an imbalance of under 0.2 electron followed the gradient poorly.", "At Al1, Vzz is under 0.005 in size, and is counted as zero.", "The gradient at Pd1 and Pd2 is what is left of large parts that cancel. In our repeats of gradients over 0.3 × 10²¹ V/m² that passed our other checks, our DFT code's and VASP's sizes differed by over a quarter at 3 of 36 sites of Pd and 12 of 55 of Pt.", "At Nb, Pd1 and Pd2, a coarser mesh of k-points may change the gradient by up to a quarter, or by 0.04 × 10²¹ V/m² where it is small."]}, "run_times": {"this_property": ["Our DFT code, r²SCAN single point with electric field gradients, 2 runs (10 atoms): 11 s (2,700 k-points) and 12 s (1,350 k-points) on 16 vCPUs (AMD EPYC).", "Our DFT code, r²SCAN single point (10 atoms, 576 k-points): 14 s on 4 vCPUs (AMD EPYC).", "Together these used 7.1 vCPU-minutes."]}}